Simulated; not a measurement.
{"property": "migration barrier of a dopant or an impurity", "host": "ZnSe", "host_structure": "zinc-blende", "guest": "Mn", "defect": "interstitial Mn", "charge": 2, "unpaired_electrons": 5, "choice_of_charge": "A rough first look in r²SCAN tried the charges +3, +2, +1 and 0, and set aside +3, for which it had no lowest form that held its carriers. This one was taken as the lowest of the rest over part of the gap. It needn't be the stable one at a given Fermi level.", "definition": "The highest point of the lowest path that was found on which the guest can travel without end in at least one direction, counted from the defect's lowest form (a form is a relaxed local minimum), at a fixed charge and spin. As for diffusion in equilibrium, the path needn't pass through that form, though a guest that starts there has to get out of it first. The guest may take a host atom's site while that atom stays beside it (within 3.3 Å for the lowest form, unless the path has a lower one, and about 4.7 Å on the way, or 0.3 Å more in the larger cell). It leaves out the energy to form the defect, and any trapping at others.", "method": "Plane-wave PAW DFT in our DFT code, on the host's r²SCAN lattice, with the supercell fixed and all atoms free. Forms were relaxed from many starts and joined by climbing-image elastic bands, in r²SCAN at 420 eV, in 64 sites with 2×2×2 k-points. The search then went on from its low forms and hops in 128 sites with one mean-value k-point. In all it took 69 relaxations and 36 bands in r²SCAN. r²SCAN's barrier is from single points on the deciding structures, at 520 eV with 2×2×2 k-points. HSE06's adds to each of those the change from r²SCAN to HSE06 in the 64-site cell, where both relaxed the forms and the bands. HSE06 had no search of its own. The number of unpaired electrons was held, and a path on which it changes could be lower. A charged cell has a uniform background, and no correction, which would nearly cancel in a barrier. There is no zero-point, thermal, spin–orbit or added dispersion term.", "known_errors": "Against measured barriers of interstitials, r²SCAN missed 13 in covalent semiconductors, mostly silicon, by 0.11 eV on average (at worst 0.75 too low); 5 of H, Li and He in TiO₂, SnO₂ and In₂O₃ by 0.42 eV on average (at worst 1.15 too low); and 10 loosely measured ones, most in nitrides, by 0.43 eV on average (at worst 1.15 too low). HSE06 did about as well. None was of a halogen or in HfO₂, ZrO₂ or Al₂O₃, and a measured barrier can include trapping or be along a harder direction. The search can miss a lower form or path. A second one, with other random starts and twice the effort, moved 3 of 97 barriers by over 0.1 eV. VASP, on the same structures, came within 0.02 eV of 18 r²SCAN barriers of closed-shell defects in hosts with a gap, on average, and 0.11 at worst.", "migration_barrier_eV": {"r2SCAN": 0.69, "HSE06": 0.74}, "r2SCAN_barrier_is_for_travel": "in all three dimensions", "directions": {"about": "These are r²SCAN's as relaxed, and those by extent count from form A. Directions and planes are in the conventional cell, and stand for their equivalents, which together may span more dimensions than one path does. All but the lowest had a lighter search, and so are upper bounds.", "r2SCAN_barriers_by_extent_of_travel_eV": {"in all three dimensions": 0.7}}, "path": {"about": "Structures and energies here are r²SCAN's as relaxed, before the final single points, and energies count from form A. A letter stands for all of a form's copies by symmetry, and a hop may be taken either way. Up to five of the lowest forms are listed, with those on the path. Other atoms than those named may lie well off their sites.", "forms": {"A": {"r2SCAN_energy_eV": 0.0, "is": "Mn between the sites. Nearest to the guest are 4 Se at 2.49 Å and 6 Zn at 2.99 Å."}, "B": {"r2SCAN_energy_eV": 0.26, "is": "Mn between the sites. Nearest to the guest are 4 Zn at 2.70 to 2.71 Å and 6 Se at 2.79 to 2.80 Å."}, "C": {"r2SCAN_energy_eV": 0.33, "is": "Mn on a site of Zn, with a displaced Zn atom 2.9 Å from it. Nearest to the guest are 4 Se at 2.48 to 2.59 Å and 1 Zn at 2.94 Å."}, "D": {"r2SCAN_energy_eV": 0.88, "is": "Mn on a site of Zn, with a displaced Zn atom 2.7 Å from it. Nearest to the guest are 4 Se at 2.43 to 2.55 Å and 1 Zn at 2.73 Å."}}, "hops": [{"hop": 1, "between": ["A", "B"], "largest_moves": "Mn by 2.5 Å", "r2SCAN_energies_along_it_eV": [0.0, 0.34, 0.7, 0.58, 0.34, 0.26], "is_the_highest": true}], "a_sequence_of_hops_that_repeats": [1, 1], "at_the_highest_saddle": "Nearest to the guest are 3 Se at 2.43 to 2.44 Å and 3 Zn at 2.66 to 2.67 Å."}, "r2SCAN_as_relaxed_by_sites_in_the_supercell_eV": {"64": 0.69, "128": 0.7, "64, for the larger cell's form and saddle": 0.69}, "structures": {"about": "The cells are the host's r²SCAN ones. The atoms are those within 4.5 Å of the guest, in Å from it, as r²SCAN relaxed them. The saddle needn't lie beside the lowest form.", "space_group": "F-43m (216)", "conventional_cell_ang": [[5.666, 0.0, 0.0], [0.0, 5.666, 0.0], [0.0, 0.0, 5.666]], "supercell_ang": [[0.0, 11.332, 11.332], [11.332, 0.0, 11.332], [11.332, 11.332, 0.0]], "lowest_form": ["Mn 0.00 0.00 0.00", "Se -1.44 1.44 1.44", "Se -1.44 -1.44 -1.44", "Se 1.44 -1.44 1.44", "Se 1.44 1.44 -1.44", "Zn 0.00 0.00 -2.99", "Zn 0.00 2.99 0.00", "Zn 2.99 0.00 0.00", "Zn -0.01 -2.99 0.00", "Zn 0.00 0.00 2.99", "Zn -2.99 0.00 0.00"], "highest_saddle": ["Mn 0.00 0.00 0.00", "Se -2.19 0.75 0.75", "Se 0.76 -2.19 0.76", "Se 0.76 0.76 -2.19", "Zn 2.42 -0.78 -0.78", "Zn -0.79 2.43 -0.78", "Zn -0.79 -0.78 2.43", "Se -2.09 -2.09 -2.09", "Zn 2.13 2.13 2.13", "Se 0.72 3.57 0.72", "Se 0.72 0.72 3.57", "Se 3.57 0.72 0.72", "Zn -0.73 -3.60 -0.72", "Zn -0.73 -0.72 -3.60", "Zn -3.60 -0.73 -0.73"]}, "warnings_in_any_run_including_those_set_aside": {"cutoff_below_recommended": "The cutoff of 420 eV is below the recommended 500 eV.", "neb_end_point": "The last end point is at least 0.501 eV higher than another geometry on the same side of the energy maximum, so the barrier from this end point is underestimated."}, "run_times": ["a first look at one charge, with several r²SCAN relaxations side by side, in our DFT code (65 atoms): 2,331 s on 16 vCPUs (AMD EPYC).", "a stretch of the search, which is many r²SCAN relaxations and elastic bands, in our DFT code, 4 runs (65 to 129 atoms): 1,571 to 6,409 s each on 32 vCPUs (AMD EPYC).", "r²SCAN single point, in our DFT code, 2 runs (65 atoms): 184 to 260 s each on 16 vCPUs (AMD EPYC).", "r²SCAN single point, at the higher cutoff and on the finer mesh, in our DFT code, 2 runs (129 atoms): 360 to 383 s each on 16 vCPUs (AMD EPYC).", "relaxations in r²SCAN and then in HSE06, in our DFT code (65 atoms): 786 s on 16 vCPUs (AMD EPYC).", "elastic bands in r²SCAN and then in HSE06, with their ends' relaxations, in our DFT code (65 atoms): 1,459 s on 32 vCPUs (AMD EPYC).", "HSE06 single point, in our DFT code (65 atoms): 614 s on 16 vCPUs (AMD EPYC)."]}